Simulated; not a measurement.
{"material": "amorphous SiO₂/largely crystalline HfO₂ with an oxide layer of 75% Sc and 25% Ga", "family": "dipole layers between amorphous silica and largely crystalline hafnia", "design": {"dopant": "Ga", "codopant": "Sc", "share": 75}, "added_cations_1e14_per_cm2": {"Ga": 1.81, "Sc": 5.44}, "method": "Learned potentials made this structure. NEP89 quenched the two films, and PET-MAD relaxed them, and then, with every mass set to 25 u, melted the middle of the stack at 5000 K, held it at 3200 K for 4.5 ps, cooled it to 1400 K in 9 ps and then to 100 K, and relaxed it. r²SCAN at 500 eV (PAW, Γ point, dipole correction) then relaxed it for up to 12 steps, towards 0.12 eV/Å. Atoms tagged 0 stayed where the potentials put them, and those tagged 2 moved as one body. The undoped stacks' and crystalline oxides' values were calculated beforehand in the DFT code, with the same PAW files. A threshold shift is the vacuum step of a blank, which is the same stack with a layer of HfO₂, less this stack's.", "check_against_measurements": "This method missed its check: for six elements, differences between mean shifts were 0.32 V off, where 0.25 was allowed and predicting no change gives 0.44. That supports a large change's direction, and not its size. The other quantities are unchecked. No measured shift was compared for Ga. Measured with Sc alone, in other stacks: −0.05 V for a whole film of its oxide, with fixed charge taken out (Adachi et al., ECS Transactions 11(4), 157, 2007).", "limits": "There is no silicon channel, gate metal or fixed charge, and the layer was put at the interface by hand. The potentials have no explicit long-range electrostatics. PET-MAD's energies favour large dipoles more than r²SCAN's do, so it probably exaggerates differences between layers. The slab's free faces can set its gap. The melt's height is fixed by an assumed volume for each oxide, which the added thickness mostly repeats.", "note": "This is one small glass. Its step scatters from glass to glass by 0.6 to 1.2 V, depending on the layer, so only the mean of many is a prediction. A state's shares are as the DFT code divides it among the atoms, and another division would give other shares.", "zero_of_the_shifts": "The blank only adds HfO₂ to HfO₂, which should shift nothing, yet its vacuum step lies 0.26 ± 0.05 V from that of the stack with no layer, for an unknown cause. So the zero of these shifts is unsure by about that much, and those from the blank were mostly more negative than the measured ones. This layer's mean shift is negative from the blank and positive from the stack with no layer, so the calculation doesn't show which way it moves a threshold.", "threshold_shift_of_all_cells_V": {"mean": -0.206, "standard_error": 0.065, "cells": 125, "mean_from_the_stack_with_no_layer": 0.062}, "r2SCAN": {"vacuum_step_hafnia_less_silica_eV": -1.619, "slab_gap_eV": 4.018, "highest_filled_state_shares": {"O": 0.95, "Si": 0.01, "Hf": 0.02, "Sc": 0.02, "Ga": 0.0}, "lowest_empty_state_shares": {"O": 0.56, "Si": 0.0, "Hf": 0.37, "Sc": 0.04, "Ga": 0.01}, "threshold_shift_V": 0.735, "largest_force_left_eV_per_angstrom": 0.226, "dopants": {"Ga": {"effective_coordination_number": 4.8, "oxygen_bond_angstrom": 1.917, "share_of_its_oxygens_on_Si": 0.2, "share_of_its_oxygens_on_Hf": 1.0}, "Sc": {"effective_coordination_number": 4.52, "oxygen_bond_angstrom": 2.034, "share_of_its_oxygens_on_Si": 0.5, "share_of_its_oxygens_on_Hf": 0.58}}, "Si_O_Si_bridges": 41, "oxygens_on_one_Si": 14, "O_O_bonds": 0}, "structure_from_the_learned_potentials": {"cell_angstrom": [10.5, 10.5, 28.0], "elements": "O Si O O O O Si O O O Si O O Si O O Si Si Si O O Si O O O Si Si O Si O O O Si O O Si Si O O Si O Si O Si O O O O Si Si O O Si O O Si O O Si O O O O O O O Si O O O Si O O O Hf O O O O O Hf O O Hf O O Hf O O O Hf O O O Hf O O O Hf O Hf O O O O O O O O O O O Hf O O Hf Hf Hf O O Hf O O Hf Hf Hf Hf Hf Hf Hf O O O Hf Hf Hf O O O O O O Hf O Sc Sc O O Sc O O O O O Sc O Ga Sc O Sc O Ga O O", "tags": "01001000101100110111010010110011010010011000100000010010000101110110111111221222111211221221211221211122211212222211212222212122211111112111121211111111111111111111", "positions_angstrom": [[7.891, 5.193, 6.17], [0.269, 9.917, 10.258], [6.822, 0.282, 7.9], [1.609, 0.13, 7.851], [1.721, 2.018, 10.091], [0.536, 1.276, 5.729], [8.693, 3.921, 6.835], [8.406, 7.182, 7.872], [3.638, 8.94, 12.117], [0.491, 7.145, 7.764], [8.731, 4.846, 9.91], [7.994, 1.832, 9.634], [2.058, 3.404, 5.221], [9.74, 7.282, 8.81], [9.692, 6.154, 9.944], [6.274, 7.48, 11.726], [4.563, 2.6, 8.109], [3.39, 9.26, 10.509], [3.293, 5.106, 11.385], [7.256, 5.27, 10.361], [5.439, 8.671, 7.604], [3.019, 8.926, 13.639], [3.94, 5.146, 5.082], [1.858, 6.798, 5.491], [3.13, 7.902, 9.668], [4.308, 0.776, 5.78], [5.979, 6.135, 10.804], [3.576, 7.676, 14.584], [6.03, 9.64, 8.754], [7.02, 7.79, 5.698], [8.169, 0.934, 17.072], [3.642, 1.076, 11.738], [7.302, 1.797, 8.166], [1.87, 9.861, 10.409], [4.41, 7.724, 5.336], [0.564, 7.515, 6.168], [7.063, 8.938, 11.458], [9.622, 7.086, 5.54], [4.414, 2.258, 5.032], [3.13, 2.287, 10.872], [10.113, 10.345, 11.671], [1.221, 1.483, 8.653], [6.127, 2.892, 8.207], [3.434, 6.524, 5.818], [4.887, 5.315, 11.656], [3.928, 3.719, 7.154], [5.436, 10.142, 5.423], [4.317, 1.161, 7.372], [8.194, 6.815, 6.291], [3.628, 3.622, 5.566], [8.135, 2.38, 6.882], [3.036, 5.346, 9.787], [0.884, 2.815, 6.15], [3.536, 6.479, 7.428], [10.346, 0.794, 9.339], [1.424, 10.497, 6.229], [8.848, 4.271, 8.395], [2.868, 0.084, 5.492], [5.616, 8.594, 5.987], [9.315, 3.877, 11.087], [0.703, 9.109, 5.91], [8.348, 8.567, 12.414], [9.792, 2.232, 13.005], [7.133, 9.05, 9.823], [10.112, 3.799, 6.061], [4.095, 2.62, 9.62], [3.746, 6.58, 9.007], [1.507, 2.741, 7.666], [5.329, 6.568, 9.382], [10.028, 8.674, 9.578], [6.422, 2.677, 14.633], [4.69, 9.932, 9.728], [9.804, 0.053, 15.102], [4.495, 6.058, 17.014], [9.98, 0.524, 21.439], [8.233, 9.908, 21.152], [9.923, 0.456, 19.168], [6.481, 9.586, 22.964], [8.231, 7.185, 20.96], [8.228, 1.935, 20.952], [1.81, 6.264, 14.079], [6.734, 6.537, 15.834], [8.44, 5.173, 17.138], [4.73, 8.439, 22.541], [5.098, 8.585, 17.45], [7.988, 8.967, 17.22], [1.229, 8.44, 22.545], [1.229, 4.662, 21.154], [4.794, 0.736, 17.212], [4.729, 9.909, 21.149], [8.229, 3.186, 22.538], [2.974, 2.534, 15.979], [8.23, 4.66, 21.152], [2.416, 6.127, 12.254], [10.251, 4.316, 17.452], [2.981, 1.893, 22.908], [2.984, 7.145, 22.917], [8.035, 3.051, 14.558], [6.48, 5.774, 21.443], [3.024, 1.098, 19.293], [9.786, 10.097, 17.206], [10.479, 8.241, 17.633], [4.728, 4.661, 21.153], [6.476, 7.146, 22.912], [6.479, 1.894, 22.906], [2.947, 6.397, 19.25], [1.668, 3.535, 18.134], [4.726, 7.186, 20.957], [2.94, 5.026, 14.93], [4.728, 1.935, 20.952], [9.976, 1.892, 22.911], [1.229, 9.91, 21.152], [2.979, 0.524, 21.437], [1.226, 7.188, 20.962], [6.802, 3.173, 18.454], [8.157, 1.843, 18.867], [8.231, 8.438, 22.543], [9.145, 4.264, 13.18], [2.978, 9.586, 22.965], [1.226, 1.937, 20.955], [4.728, 3.186, 22.538], [9.981, 9.585, 22.968], [9.977, 7.143, 22.92], [3.021, 4.331, 16.777], [9.979, 5.776, 21.446], [1.155, 1.773, 18.828], [1.228, 3.188, 22.54], [6.482, 0.523, 21.437], [2.978, 5.776, 21.445], [6.429, 10.152, 16.514], [10.174, 5.731, 19.249], [9.112, 7.778, 14.811], [6.47, 0.708, 19.34], [6.337, 4.812, 17.277], [4.76, 7.14, 18.804], [4.881, 1.966, 18.81], [6.479, 4.334, 22.966], [6.285, 5.984, 19.106], [6.312, 1.068, 15.024], [1.202, 0.479, 17.219], [6.402, 10.235, 12.086], [9.979, 4.333, 22.968], [1.038, 6.926, 18.712], [2.978, 4.334, 22.968], [7.366, 7.302, 13.851], [9.934, 9.202, 13.555], [4.462, 3.783, 18.112], [5.82, 3.689, 15.73], [3.013, 0.717, 16.194], [2.871, 3.604, 11.764], [0.089, 5.314, 13.913], [7.719, 5.541, 13.169], [10.31, 3.002, 16.008], [5.706, 2.624, 13.201], [5.076, 0.755, 13.094], [1.41, 8.497, 13.67], [9.538, 1.87, 14.827], [8.585, 7.18, 16.629], [9.829, 2.972, 18.867], [9.354, 1.758, 11.04], [1.232, 5.784, 17.015], [5.063, 7.512, 15.805], [3.404, 10.331, 14.361], [6.11, 8.891, 14.952]]}, "structure_after_r2SCAN": {"cell_angstrom": [10.5, 10.5, 28.0], "elements": "O Si O O O O Si O O O Si O O Si O O Si Si Si O O Si O O O Si Si O Si O O O Si O O Si Si O O Si O Si O Si O O O O Si Si O O Si O O Si O O Si O O O O O O O Si O O O Si O O O Hf O O O O O Hf O O Hf O O Hf O O O Hf O O O Hf O O O Hf O Hf O O O O O O O O O O O Hf O O Hf Hf Hf O O Hf O O Hf Hf Hf Hf Hf Hf Hf O O O Hf Hf Hf O O O O O O Hf O Sc Sc O O Sc O O O O O Sc O Ga Sc O Sc O Ga O O", "tags": "01001000101100110111010010110011010010011000100000010010000101110110111111221222111211221221211221211122211212222211212222212122211111112111121211111111111111111111", "positions_angstrom": [[7.891, 5.193, 6.17], [0.283, 9.938, 10.177], [6.822, 0.282, 7.9], [1.609, 0.13, 7.851], [1.685, 2.025, 10.096], [0.536, 1.276, 5.729], [8.693, 3.921, 6.835], [8.406, 7.182, 7.872], [3.698, 8.829, 11.947], [0.491, 7.145, 7.764], [8.73, 4.823, 9.926], [7.944, 1.823, 9.638], [2.058, 3.404, 5.221], [9.74, 7.282, 8.81], [9.655, 6.164, 9.956], [6.317, 7.434, 11.676], [4.563, 2.6, 8.109], [3.384, 9.245, 10.388], [3.216, 5.132, 11.399], [7.22, 5.198, 10.326], [5.439, 8.671, 7.604], [3.089, 8.791, 13.452], [3.94, 5.146, 5.082], [1.858, 6.798, 5.491], [3.094, 7.926, 9.522], [4.308, 0.776, 5.78], [5.955, 6.076, 10.79], [3.636, 7.563, 14.404], [6.03, 9.64, 8.754], [7.02, 7.79, 5.698], [8.32, 0.95, 16.547], [3.572, 1.038, 11.681], [7.302, 1.797, 8.166], [1.879, 9.874, 10.341], [4.41, 7.724, 5.336], [0.564, 7.515, 6.168], [7.11, 8.877, 11.35], [9.622, 7.086, 5.54], [4.414, 2.258, 5.032], [3.103, 2.298, 10.858], [10.173, 10.374, 11.604], [1.221, 1.483, 8.653], [6.127, 2.892, 8.207], [3.434, 6.524, 5.818], [4.82, 5.35, 11.674], [3.928, 3.719, 7.154], [5.436, 10.142, 5.423], [4.317, 1.161, 7.372], [8.194, 6.815, 6.291], [3.628, 3.622, 5.566], [8.135, 2.38, 6.882], [2.996, 5.349, 9.789], [0.884, 2.815, 6.15], [3.536, 6.479, 7.428], [10.324, 0.802, 9.277], [1.424, 10.497, 6.229], [8.848, 4.271, 8.395], [2.868, 0.084, 5.492], [5.616, 8.594, 5.987], [9.346, 3.848, 11.09], [0.703, 9.109, 5.91], [8.442, 8.495, 12.21], [9.212, 2.04, 12.964], [7.151, 8.97, 9.731], [10.112, 3.799, 6.061], [4.075, 2.614, 9.613], [3.723, 6.555, 8.995], [1.507, 2.741, 7.666], [5.297, 6.536, 9.386], [10.017, 8.686, 9.555], [6.264, 2.701, 14.395], [4.698, 9.958, 9.691], [9.86, -0.065, 14.824], [4.631, 5.951, 16.607], [10.109, 0.445, 20.958], [8.361, 9.829, 20.671], [10.018, 0.439, 18.737], [6.609, 9.507, 22.483], [8.36, 7.105, 20.479], [8.356, 1.856, 20.472], [1.741, 6.209, 14.093], [6.858, 6.488, 15.545], [8.588, 5.124, 16.758], [4.858, 8.359, 22.06], [5.168, 8.519, 17.093], [8.073, 8.964, 16.976], [1.357, 8.361, 22.064], [1.357, 4.582, 20.674], [4.901, 0.622, 16.857], [4.858, 9.83, 20.669], [8.358, 3.106, 22.058], [3.131, 2.28, 15.451], [8.359, 4.58, 20.672], [2.26, 6.134, 12.199], [10.43, 4.277, 16.843], [3.109, 1.814, 22.428], [3.113, 7.065, 22.436], [7.8, 3.226, 14.685], [6.608, 5.694, 20.963], [3.13, 1.038, 18.812], [9.925, 9.992, 16.845], [10.577, 8.164, 17.26], [4.856, 4.582, 20.672], [6.605, 7.066, 22.431], [6.607, 1.814, 22.426], [3.074, 6.275, 18.811], [1.808, 3.46, 17.488], [4.854, 7.106, 20.476], [3.022, 4.888, 14.46], [4.856, 1.856, 20.472], [10.104, 1.813, 22.431], [1.358, 9.831, 20.671], [3.108, 0.445, 20.957], [1.355, 7.108, 20.482], [6.92, 3.056, 17.882], [8.316, 1.829, 18.406], [8.36, 8.358, 22.062], [9.118, 4.128, 13.224], [3.107, 9.507, 22.484], [1.354, 1.858, 20.474], [4.857, 3.106, 22.058], [10.11, 9.505, 22.487], [10.105, 7.063, 22.44], [3.359, 4.06, 16.197], [10.108, 5.696, 20.966], [1.272, 1.772, 18.36], [1.356, 3.109, 22.06], [6.61, 0.443, 20.956], [3.107, 5.697, 20.964], [6.514, 10.073, 16.188], [10.351, 5.645, 18.759], [9.234, 7.712, 14.607], [6.654, 0.641, 18.863], [6.508, 4.756, 16.841], [4.873, 7.005, 18.361], [5.018, 1.898, 18.388], [6.607, 4.255, 22.486], [6.436, 5.868, 18.641], [6.325, 1.075, 14.752], [1.29, 0.401, 16.851], [6.502, 10.208, 11.942], [10.107, 4.254, 22.488], [1.203, 6.828, 18.231], [3.106, 4.255, 22.488], [7.507, 7.226, 13.623], [10.037, 9.144, 13.328], [4.551, 3.71, 17.844], [5.451, 3.682, 15.422], [3.112, 0.511, 15.912], [2.846, 3.605, 11.751], [0.047, 5.218, 13.963], [7.774, 5.444, 12.983], [10.254, 2.916, 15.486], [5.699, 2.6, 12.912], [5.109, 0.693, 12.882], [1.48, 8.46, 13.554], [9.11, 1.678, 14.804], [8.702, 7.15, 16.416], [9.975, 2.959, 18.316], [9.274, 1.729, 11.013], [1.341, 5.845, 16.434], [5.169, 7.438, 15.46], [3.569, 10.172, 14.146], [6.237, 8.817, 14.64]]}, "run_times": ["melt and quench of 2 cells with the learned potential PET-MAD, 64 runs (164 atoms): 4,152 to 5,146 s each on 4 vCPUs (AMD EPYC).", "r²SCAN relaxation, 127 runs (164 atoms): 97 to 1,127 s each on 16 vCPUs (AMD EPYC, Intel Xeon).", "HSE06 single point, 4 runs (164 atoms): 407 to 981 s each on 16 vCPUs (AMD EPYC, Intel Xeon)."]}